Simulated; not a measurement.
{"formula": "FeZn7", "space_group": "Fm-3m", "property": "orbital make-up of the electronic states", "method": {"name": "r²SCAN, with Löwdin's projections of the states", "program": "our DFT code", "known_error": "In our tests on 61 crystals, our DFT code and VASP agreed within 0.05 eV on a centre and 1 point on a share nine times in ten, but another choice of orbitals often changes a share by 10 to 60% of itself, and typically moves a centre by 0.1 eV, or by 0.3 for an early metal's d and 0.7 for a metal's p."}, "notes": ["Our DFT code projects the states on free atoms' orbitals, made orthogonal by Löwdin's method, and our own script averages over energy, so counts and shares are approximate.", "A shell's centre is the mean energy of the middle 80% of its filled states, over all its element's atoms, and its marks are the means around their 10% and 90% points. Its count includes its share of the bonds, so a formally empty shell has one too.", "In our tests against measurement (in arXiv:1505.05245 and arXiv:2007.11150), r²SCAN put the d states of Zn and Cd 1.6 to 3.2 eV too high.", "Energies are from the Fermi level, and states are counted down to −12 eV, or −17 for Zn 3d. A shell may have gaps between its marks, so its centre is a mean and needn't be a level. Weight in a distant band can pull a mark far out, and the centre too.", "Densities of states are of both spins, and are converged to about 5%, except beside narrow peaks and in dips. Those at the Fermi level are averaged over about 0.1 eV, so beside a steep edge they take in its tail.", "The remaining notes are on the crystal's structure and ground state.", "r²SCAN puts the magnetic metals Cr, Fe and Co too low in energy beside many of their compounds, so one that has been made can seem unstable, most of all where that element is among its competing phases.", "r²SCAN can give a metal moments that are too large, or that the real one lacks, and can choose the wrong order."], "caution": "Some of these results are doubtful; see the notes after them.", "values": {"filled_shells": {"Fe 3d": {"electrons_per_atom": 7.0, "centre_eV": -2.83, "lower_mark_eV": -4.4, "upper_mark_eV": -0.9}, "Zn 3d": {"electrons_per_atom": 10.0, "centre_eV": -8.05, "lower_mark_eV": -8.8, "upper_mark_eV": -7.4}}, "states_at_the_fermi_level_per_eV_per_atom": 0.28, "mean_states_per_eV_per_atom_in_ranges_from_the_fermi_level": {"−1.5 to 0 eV": 0.35, "−0.3 to 0 eV": 0.24, "0 to 0.3 eV": 0.32, "0 to 1.5 eV": 0.41}, "shares_at_the_fermi_level_percent": {"Fe 3d": 36, "Zn 3d": 2, "the rest": 62}, "states_at_the_fermi_level_per_eV_per_atom_of_its_element": {"Fe 3d": 0.79, "Zn 3d": 0.008}}, "structure": {"cell": {"a": 7.57}, "sites": [["Fe", "4a", 0, 0, 0], ["Zn", "4b", 0.5, 0.5, 0.5], ["Zn", "24d", 0, 0.25, 0.25]], "relaxed_in": "r²SCAN", "starting_structure": "a calculated one from the Alexandria database"}, "ground_state": {"method": "r²SCAN", "program": "our DFT code", "energy_above_hull_meV_per_atom": 27, "magnetic_order": "ferromagnetic"}, "notes_on_the_results": {"notes": ["Within 1.5 eV of the Fermi level the density of states, per eV and atom and averaged over about 0.1 eV, is highest (0.60) at −1.25 eV. It stays above half of that from −2.73 to −0.78 eV, which reaches beyond those 1.5 eV. Within 1.5 eV of the Fermi level it is lowest (0.22) at −0.30 eV.", "The rest of the states lies in shells that aren't named, such as most elements' outer s, or in no orbital, as between the atoms. At the Fermi level it is so large that the named shells are a poor description. Most metals' empty p shells aren't projected on, so their neighbours' counts and shares take in part of that weight."]}, "run_times": {"this_property": ["Our DFT code, r²SCAN single point with density of states, 2 runs (8 atoms, 15×15×15 k-mesh for the density of states, spin-polarised): 16 s (8×8×8 k-mesh) and 22 s (12×12×12 k-mesh) on 16 vCPUs (AMD EPYC)."]}}